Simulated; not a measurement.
{"formula": "YZrAu4", "space_group": "P4/mmm", "property": "Bader charges", "method": {"name": "r²SCAN, with Bader's analysis of the density", "program": "our DFT code", "known_error": "In our tests on over 100 crystals, our DFT code's and VASP's mean charges of an element differed by 0.01 e in the median, and by about 0.3 e at most, in perchlorates, where our DFT code's match a calculation with all the electrons."}, "notes": ["A Bader charge is not an oxidation state: in a salt it's usually smaller, and in an alloy it also counts how the atoms share the space.", "Our own script averages the atoms' charges, and gives any maximum of the density on a bond between two like atoms of a non-metal or metalloid to those atoms.", "Electrons between the atoms, as in an electride, count as an atom's unless the density has a maximum there.", "The values leave out spin–orbit coupling."], "values": {"mean_charges_e": {"Y": 1.8, "Zr": 1.83, "Au": -0.91}, "mean_basin_volumes_Å3": {"Y": 13.9, "Zr": 13.5, "Au": 22.7}}, "structure": {"cell": {"a": 3.642, "c": 8.92}, "sites": [["Y", "1a", 0, 0, 0], ["Zr", "1d", 0.5, 0.5, 0.5], ["Au", "2g", 0, 0, 0.3395], ["Au", "2h", 0.5, 0.5, 0.1741]], "relaxed_in": "r²SCAN", "starting_structure": "a calculated one from the Open Quantum Materials Database"}, "ground_state": {"method": "r²SCAN", "program": "our DFT code", "energy_above_hull_meV_per_atom": 4, "magnetic_order": "none"}, "run_times": {"this_property": ["Our DFT code, r²SCAN single point with Bader charges (6 atoms, 726 k-points): 15 s on 4 vCPUs (AMD EPYC)."]}}